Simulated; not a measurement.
{"formula": "SmHP4O12", "space_group": "P-1", "property": "electric field gradients and quadrupole couplings", "method": {"name": "r²SCAN", "program": "our DFT code", "known_error": "In our tests on 74 crystals, 83 quadrupole couplings of various elements lay typically 10% from the measured ones, and within 25% four times in five, though small ones can be far off."}, "notes": ["The gradients are for atoms at rest. Vzz is the tensor's principal value of largest size. A coupling is the size of eQVzz/h, for the isotope's tabulated quadrupole moment Q (Stone, IAEA, INDC(NDS)-0833, 2021). A site's number counts its element's sites in the structure's order.", "Our tests had no ²H. Where water or a CH₃, NH₃ or NH₄ group turns, a measured coupling is an average, and can be far smaller.", "Any hyperfine field from the 4f moments of Sm is left out.", "The remaining notes are on the crystal's structure and ground state.", "Sm is calculated as trivalent, with its 4f electrons held in the core, so their moment and levels are left out. Its PAW file is pslibrary's, regenerated with an added f projector that was set by agreement with VASP.", "Sm's empty 4f level may really lie below the conduction band, and narrow the gap.", "The gap in r²SCAN is usually too narrow, unless a real 4f level lies inside it."], "caution": "Some of these results are doubtful; see the notes after them.", "values": {"sites": {"Sm": {"Vzz_1e21_V_per_m2": null}, "H": {"Vzz_1e21_V_per_m2": 2.95, "asymmetry": 0.12, "isotope": "2H", "quadrupole_coupling_size_MHz": 0.204, "highest_NQR_line_MHz": 0.159}, "P1": {"Vzz_1e21_V_per_m2": -7.72, "asymmetry": 0.58}, "P2": {"Vzz_1e21_V_per_m2": -7.39, "asymmetry": 0.67}, "P3": {"Vzz_1e21_V_per_m2": -7.57, "asymmetry": 0.53}, "P4": {"Vzz_1e21_V_per_m2": -5.5, "asymmetry": 0.56}, "O1": {"Vzz_1e21_V_per_m2": 8.27, "asymmetry": 0.12, "Vzz_axis": "towards a neighbouring P", "isotope": "17O", "quadrupole_coupling_size_MHz": 5.12, "highest_NQR_line_MHz": 1.53}, "O2": {"Vzz_1e21_V_per_m2": 8.81, "asymmetry": 0.15, "Vzz_axis": "towards a neighbouring P", "isotope": "17O", "quadrupole_coupling_size_MHz": 5.46, "highest_NQR_line_MHz": 1.63}, "O3": {"Vzz_1e21_V_per_m2": 13.6, "asymmetry": 0.34, "Vzz_axis": "at 23° to its shortest bond (to P)", "isotope": "17O", "quadrupole_coupling_size_MHz": 8.41, "highest_NQR_line_MHz": 2.47}, "O4": {"Vzz_1e21_V_per_m2": 8.62, "asymmetry": 0.07, "Vzz_axis": "towards a neighbouring P", "isotope": "17O", "quadrupole_coupling_size_MHz": 5.33, "highest_NQR_line_MHz": 1.6}, "O5": {"Vzz_1e21_V_per_m2": 13.5, "asymmetry": 0.35, "Vzz_axis": "at 24° to its shortest bond (to P)", "isotope": "17O", "quadrupole_coupling_size_MHz": 8.34, "highest_NQR_line_MHz": 2.44}, "O6": {"Vzz_1e21_V_per_m2": 8.56, "asymmetry": 0.09, "Vzz_axis": "towards a neighbouring P", "isotope": "17O", "quadrupole_coupling_size_MHz": 5.3, "highest_NQR_line_MHz": 1.59}, "O7": {"Vzz_1e21_V_per_m2": 8.76, "asymmetry": 0.08, "Vzz_axis": "towards a neighbouring P", "isotope": "17O", "quadrupole_coupling_size_MHz": 5.42, "highest_NQR_line_MHz": 1.62}, "O8": {"Vzz_1e21_V_per_m2": 8.16, "asymmetry": 0.21, "Vzz_axis": "towards a neighbouring P", "isotope": "17O", "quadrupole_coupling_size_MHz": 5.05, "highest_NQR_line_MHz": 1.5}, "O9": {"Vzz_1e21_V_per_m2": 8.52, "asymmetry": 0.26, "Vzz_axis": "towards a neighbouring P", "isotope": "17O", "quadrupole_coupling_size_MHz": 5.27, "highest_NQR_line_MHz": 1.56}, "O10": {"Vzz_1e21_V_per_m2": 12.3, "asymmetry": 0.91, "Vzz_axis": "at 34° to the line to its nearest atom, an H", "isotope": "17O", "quadrupole_coupling_size_MHz": 7.64, "highest_NQR_line_MHz": 2.05}, "O11": {"Vzz_1e21_V_per_m2": 14.2, "asymmetry": 0.31, "Vzz_axis": "at 20° to its shortest bond (to P)", "isotope": "17O", "quadrupole_coupling_size_MHz": 8.8, "highest_NQR_line_MHz": 2.59}, "O12": {"Vzz_1e21_V_per_m2": 14.1, "asymmetry": 0.29, "Vzz_axis": "at 20° to its shortest bond (to P)", "isotope": "17O", "quadrupole_coupling_size_MHz": 8.75, "highest_NQR_line_MHz": 2.58}}}, "structure": {"cell": {"a": 7.167, "b": 8.609, "c": 8.88, "alpha": 99.06, "beta": 112.3, "gamma": 106.53}, "sites": [["Sm", "2i", 0.0925, 0.2651, 0.2592], ["H", "2i", 0.4909, 0.8611, 0.7508], ["P", "2i", 0.0714, 0.3799, 0.6569], ["P", "2i", 0.2089, 0.1874, 0.8936], ["P", "2i", 0.3872, 0.7132, 0.4198], ["P", "2i", 0.4249, 0.8706, 0.1522], ["O", "2i", 0.055, 0.0222, 0.7619], ["O", "2i", 0.0979, 0.5616, 0.6972], ["O", "2i", 0.1614, 0.3435, 0.8373], ["O", "2i", 0.1665, 0.3149, 0.5505], ["O", "2i", 0.1818, 0.742, 0.4304], ["O", "2i", 0.1937, 0.8024, 0.0262], ["O", "2i", 0.2364, 0.2116, 0.0706], ["O", "2i", 0.3219, 0.5416, 0.3058], ["O", "2i", 0.4387, 0.2304, 0.4011], ["O", "2i", 0.4449, 0.9387, 0.8116], ["O", "2i", 0.4487, 0.2276, 0.9039], ["O", "2i", 0.4605, 0.8559, 0.3349]], "relaxed_in": "r²SCAN", "starting_structure": "a calculated one from the Materials Project"}, "ground_state": {"method": "r²SCAN", "program": "our DFT code", "energy_above_hull_meV_per_atom": 0, "magnetic_order_without_4f_moments": "none"}, "notes_on_the_results": {"notes": ["In 10²¹ V/m², Vzz comes out as −8.72 (asymmetry 0.96) at Sm. That isn't given as a value, since the 4f electrons are frozen as a round shell, which leaves out their own gradient.", "By Löwdin's projections, O11's p orbital along the axis of Vzz holds 1.47 electrons, and the two across it 1.81 each on average; O12's p orbital along the axis of Vzz holds 1.48 electrons, and the two across it 1.81 each on average; O3's p orbital along the axis of Vzz holds 1.47 electrons, and the two across it 1.81 each on average. These counts move charge from anions to cations, so they compare only between sites with like neighbours, and to about 0.03 electron. In our tests such counts followed large changes of a gradient, but not always those of about 10%.", "Where the asymmetry is near 1, Vzz's sign and axis say little."]}, "run_times": {"this_property": ["Our DFT code, r²SCAN single point with electric field gradients (36 atoms, 96 k-points): 19 s on 16 vCPUs (AMD EPYC).", "Our DFT code, r²SCAN single point (36 atoms, 96 k-points): 32 s on 16 vCPUs (AMD EPYC).", "Together these used 14 vCPU-minutes."]}}